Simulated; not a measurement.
{"formula": "K2ThBr4Cl2", "space_group": "C2/m", "property": "refractive index and optical absorption", "method": {"name": "r²SCAN+rVV10 by independent particles, moved to HSE06's gap, without excitons, local fields, phonons or spin–orbit coupling", "program": "dft", "known_error": "In our tests on 54 crystals with direct gaps over 1.2 eV, it missed the refractive index measured below the gap by 3% on average, while Abbe numbers were about a quarter too high, and absorption near the edge was often only half the measured."}, "notes": ["The onsets rest on HSE06's gap, which is too narrow in such halides, and leave out excitons, which lower a real edge and so take back part of that error. In our tests on five, that gap lay from 1.5 eV under the measured edge of absorption to 0.3 above it.", "The remaining notes are on the crystal's structure and ground state.", "The gap of a halide in r²SCAN+rVV10 is typically 25 to 35% too narrow, by our tests."], "values": {"refractive_index_at_long_wavelengths": 1.75, "electronic_permittivity": 3.07, "refractive_index_at_589_nm": 1.79, "refractive_index_at_589_nm_by_polarisation": {"at 24° from a": 1.76, "along b": 1.8, "at 12° from c": 1.8}, "birefringence_at_long_wavelengths": 0.039, "birefringence_at_589_nm": 0.045, "abbe_number": 32, "onset_of_direct_absorption_at_1_per_μm_eV": 5.61, "onset_above_band_gap_eV": 0.23, "onset_of_direct_absorption_at_10_per_μm_eV": 5.73, "direct_absorption_at_589_nm_per_μm": 0, "efficiency_of_an_ideal_solar_cell_0.5_μm_thick_by_direct_absorption_percent": 0.0}, "structure": {"cell": {"a": 12.831, "b": 7.67, "c": 7.713, "beta": 126.03}, "sites": [["K", "4i", 0.2432, 0, 0.7407], ["Th", "2a", 0, 0, 0], ["Br", "8j", 0.0513, 0.2577, 0.3053], ["Cl", "4i", 0.2473, 0, 0.1477]], "relaxed_in": "r²SCAN+rVV10", "starting_structure": "a calculated one, made by putting other elements into a structure from the Materials Project or the Crystallography Open Database and relaxing it with the learned potential PET-OMat"}, "ground_state": {"method": "r²SCAN+rVV10", "program": "dft", "energy_above_hull_meV_per_atom": 37, "magnetic_order": "none"}, "notes_on_the_results": {"notes": ["Every transition is moved up by 0.81 eV, which makes the least direct gap 5.38 eV, as in HSE06. That is also its band gap.", "The transition across r²SCAN+rVV10's least direct gap, at Γ, is forbidden or nearly so: its Kane energy 2|p|²/m is under 0.01 eV. The first transition at that point whose mean Kane energy is 1 eV or more lies 0.74 eV higher.", "Some polarisation reaches 1 per μm at 5.60 eV, and at 5.74 eV all of them do, a spread of 0.14 eV. The first polarisation lies along b and the last at 25° from a, 90° apart.", "Up to 12 eV, the mean ε₂, smoothed by 0.1 eV, has peaks of 4.1 at 6.6 eV and 4.4 at 9.7 eV."]}, "run_times": {"this_property": ["HSE06 single point with band energies (9 atoms, 16 k-points, bands at 3 k-points): 15 s on 16 vCPUs (Intel Xeon).", "r²SCAN+rVV10 single point with independent-particle optics (9 atoms, 60 k-points, 101 bands, k·p interpolation between the k-points): 1.8 min on 4 vCPUs (Intel Xeon).", "r²SCAN+rVV10 single point with independent-particle optics (9 atoms, 60 k-points, 1 k-point for the optics, 41 empty bands): 41 s on 4 vCPUs (Intel Xeon).", "Together these used 14 vCPU-minutes."]}}